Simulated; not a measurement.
{"formula": "Er2Cr2C3", "space_group": "C2/m", "property": "orbital make-up of the electronic states", "method": {"name": "r²SCAN, with Löwdin's projections of the states", "program": "our DFT code", "known_error": "In our tests on 61 crystals, our DFT code and VASP agreed within 0.05 eV on a centre and 1 point on a share nine times in ten, but another choice of orbitals often changes a share by 10 to 60% of itself, and typically moves a centre by 0.1 eV, or by 0.3 for an early metal's d and 0.7 for a metal's p."}, "notes": ["Our DFT code projects the states on free atoms' orbitals, made orthogonal by Löwdin's method, and our own script averages over energy, so counts and shares are approximate.", "A shell's centre is the mean energy of the middle 80% of its filled states, over all its element's atoms, and its marks are the means around their 10% and 90% points. Its count includes its share of the bonds, so a formally empty shell has one too.", "Energies are from the Fermi level, and states are counted down to −17 eV. A shell may have gaps between its marks, so its centre is a mean and needn't be a level. Weight in a distant band can pull a mark far out, and the centre too.", "Densities of states are of both spins, and are converged to about 5%, except beside narrow peaks and in dips. Those at the Fermi level are averaged over about 0.1 eV, so beside a steep edge they take in its tail.", "The rest of the states lies in shells that aren't named, such as most elements' outer s, or in no orbital, as between the atoms. Most metals' empty p shells aren't projected on, so their neighbours' counts and shares take in part of that weight.", "The d shell of Er is wide enough to take in part of the neighbours' states, so its weight in the filled states and at the Fermi level can be too high.", "The remaining notes are on the crystal's structure and ground state.", "Er is calculated as trivalent, with its 4f electrons held in the core, so their moment and levels are left out. Its PAW file is pslibrary's, regenerated with an added f projector that was set by agreement with VASP.", "r²SCAN can give a metal moments that are too large, or that the real one lacks, and can choose the wrong order."], "values": {"filled_shells": {"Er 5d": {"electrons_per_atom": 2.0, "centre_eV": null, "lower_mark_eV": null, "upper_mark_eV": -0.6}, "Cr 3d": {"electrons_per_atom": 5.0, "centre_eV": -2.79, "lower_mark_eV": -6.6, "upper_mark_eV": -0.5}, "C 2p": {"electrons_per_atom": 3.2, "centre_eV": -3.65, "lower_mark_eV": -5.2, "upper_mark_eV": -2.0}}, "states_at_the_fermi_level_per_eV_per_atom": 0.37, "mean_states_per_eV_per_atom_in_ranges_from_the_fermi_level": {"−1.5 to 0 eV": 0.57, "−0.3 to 0 eV": 0.43, "0 to 0.3 eV": 0.54, "0 to 1.5 eV": 0.54}, "shares_at_the_fermi_level_percent": {"Cr 3d": 66, "Er 5d": 20, "C 2p": 9, "the rest": 4}, "states_at_the_fermi_level_per_eV_per_atom_of_its_element": {"Er 5d": 0.26, "Cr 3d": 0.86, "C 2p": 0.08}}, "structure": {"cell": {"a": 10.386, "b": 3.353, "c": 5.48, "beta": 106.03}, "sites": [["Er", "4i", 0.393, 0, 0.6834], ["Cr", "4i", 0.1555, 0, 0.8871], ["C", "2a", 0, 0, 0], ["C", "4i", 0.2845, 0, 0.232]], "relaxed_in": "r²SCAN", "starting_structure": "a calculated one from the Materials Project"}, "ground_state": {"method": "r²SCAN", "program": "our DFT code", "energy_above_hull_meV_per_atom": 0, "magnetic_order_without_4f_moments": "antiferromagnetic"}, "notes_on_the_results": {"notes": ["Part of Er 5d lies far down, among the s bands, which pull its lower mark down to −10.3 eV, and can pull its centre too, which comes out at −3.44 eV, so neither is given as a value.", "Within 1.5 eV of the Fermi level the density of states, per eV and atom and averaged over about 0.1 eV, is highest (0.90) at −1.30 eV. It stays above half of that from −1.48 to −0.58 eV. Within 1.5 eV of the Fermi level it is lowest (0.31) at the lower end of that range."]}, "run_times": {"this_property": ["Our DFT code, r²SCAN single point with density of states (14 atoms, 308 k-points, 1,820-point k-mesh for the density of states, spin-polarised): 2.1 min on 16 vCPUs (AMD EPYC)."]}}